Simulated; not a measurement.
{"formula": "BaSeS3", "space_group": "P2_1/m", "property": "effective masses", "method": {"name": "r²SCAN+rVV10 without spin–orbit coupling or phonons, as the bare bands' conductivity masses, averaged over each edge's carriers at 300 K", "program": "The DFT code and BoltzTraP2 26.3.1", "known_error": "In our tests against HSE06 with spin–orbit coupling, r²SCAN's mean masses were 8% off for the electrons of 12 semiconductors and 13% off for the holes of nine, which were mostly too light."}, "notes": ["A carrier's mass is the harmonic mean over directions.", "The distance to the next band is the least at one k-point, among the states within 0.1 eV of the edge.", "Coordinates of k are in the reciprocal axes of the conventional cell.", "The remaining notes are on the crystal's structure and ground state.", "The gap in r²SCAN+rVV10 is typically 20 to 30% too narrow, by our tests."], "caution": "The crystal's structure or ground state is in some doubt; see the notes after the results.", "values": {"electron_mass_mₑ": 0.47, "electron_masses_by_direction_mₑ": {"at 3° from a": 0.36, "along b": 0.4, "at 3° from the normal to the ab plane": 0.93}, "electron_density_of_states_mass_mₑ": 0.5, "effective_density_of_conduction_states_at_300_K_per_cm3": 8.8e+18, "conduction_bottom_at": "zone-boundary point k = (0.5, 0, 0)", "distance_to_the_next_conduction_band_eV": 0.5, "hole_mass_mₑ": 0.81, "hole_masses_by_direction_mₑ": {"along b": 0.41, "normal to the bc plane": 0.86, "along c": 9.9}, "hole_density_of_states_mass_mₑ": 1.6, "effective_density_of_valence_states_at_300_K_per_cm3": 5e+19, "valence_top_at": "zone-boundary point k = (0.5, 0, 0)", "distance_to_the_next_valence_band_eV": 0.15}, "structure": {"cell": {"a": 5.759, "b": 6.669, "c": 7.301, "beta": 107.8}, "sites": [["Ba", "2e", 0.1851, 0.25, 0.2857], ["Se", "2e", 0.4625, 0.25, 0.8575], ["S", "2e", 0.8368, 0.25, 0.8405], ["S", "4f", 0.3069, 0.5116, 0.6809]], "relaxed_in": "r²SCAN+rVV10", "starting_structure": "a calculated one from the Alexandria database"}, "ground_state": {"method": "r²SCAN+rVV10", "program": "dft", "energy_above_hull_meV_per_atom": 71, "magnetic_order": "none"}, "notes_on_the_results": {"notes": ["The remaining notes are on the crystal's structure and ground state.", "Another structure of this formula, one built by analogy with a form of BaTeS₃, in space group Pnma, lies 36 meV per atom below the crystal."]}, "run_times": {"this_property": ["r²SCAN+rVV10 single point with band energies, 6 runs (10 atoms, 36 k-points): from 5 s (bands at 65 k-points) to 14 s (bands at 267 k-points) on 16 vCPUs, summing to 59 s.", "BoltzTraP2, band interpolation and Boltzmann transport (10 atoms, 5 bands, 713 irreducible k-points): 29 s on 4 vCPUs (AMD EPYC).", "Together these used 18 vCPU-minutes."]}}